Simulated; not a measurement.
{"compound": "Zn3(C5H12N3)3(Et)3", "formula": "C21H51N9Zn3", "g_per_mol": 625.8, "ligands_with_charges_guessed_from_their_bond_lengths": {"C5H12N3": "CN(C)C(=[N-])N(C)C, bound by 1 N to 2 metal atoms", "Et": "C[CH2-], bound by 1 C"}, "crystal": "The start is a measured structure (at 100 K, Bunge et al., 2007, doi:10.1021/om700501g; COD 4073623). As it's used here, it's in P-1 and is made of molecules, with 2 C21H51N9Zn3 in a primitive cell.", "method": "Plane-wave PAW DFT in VASP 6.6.1, at 520 eV, without spin–orbit coupling. rev-vdW-DF2 relaxed the crystal, with its cell and in its starting symmetry unless a mode at Γ proved clearly unstable, and the free molecule. r²SCAN-D4, r²SCAN+rVV10 and, in all but the dearest crystals, PBE0-D4 are single points on those structures. The compound is taken to stay this crystal and to evaporate whole: melting, other crystal forms, the loss of a ligand and decomposition weren't calculated, so a value doesn't show that it can be sublimed. Each molecule is in a cube that keeps it over 9 Å from its images, with a dipole correction. The crystal's k-mesh is 2×2×2 for its energies, in a primitive cell of 10.1×11.1×13.6 Å, and repeats over at least 10.5 Å for its relaxation. PBE0's exact exchange is cut off at 7 Å in both phases. No other size of molecule was tried in the vapour. Its vibrations weren't calculated, so it has no vapour pressure, and the crystal's stability is untested.", "known_errors": ["In a check against measurements, rev-vdW-DF2 met our marks for enthalpies and temperatures, but missed our mark for changes between like compounds. They're mostly halides, carbonyls, cyclopentadienyls and β-diketonates, with no amide or alkoxide. Some vibrations, single points and gases' shapes were redone after its first scores.", "On 69 measured crystals the enthalpy's mean error was 13% in rev-vdW-DF2, 13% in r²SCAN-D4, 19% in r²SCAN+rVV10 and 11% in PBE0-D4, with biases of +8%, +3%, +17% and +3%. Part of that is the measurements', as two of one compound differ by 13% on average, in the 39 that have several. In rev-vdW-DF2 the change between 92 like pairs was off by 14 kJ/mol (81% of its mean size), with the right sign in 40 of the 53 changes of 10 kJ/mol or more.", "On 29, the kelvins at which a measured pressure is reached were off by 8%, 12%, 8% and 12%, in that order of methods, and the pressures by a mean 1.0, 1.6, 1.0 and 1.7 powers of ten. For the 16 metal-organics, hypothetical packings included, log10 of the calculated pressure over the measured one averaged +1.2, +1.9, +0.1 and +2.4, and 9 M(acac)3's entropies of sublimation were 12 to 20% too high, which r²SCAN+rVV10's high enthalpies offset.", "Hypothetical packings were off by 24% in 25 enthalpies and 15% in 6 temperatures, in rev-vdW-DF2. The worst temperature, ZrBr4's, was off by -44%.", "A second DFT program, our DFT code, repeated 44 early crystals' static energies on the same structures. It differed by a mean 1.5% in r²SCAN+rVV10, but was always lower in rev-vdW-DF2: by 4 to 7% for compounds with carbon, and by up to 18% for halides.", "In small crystals, 680 eV (six tested) or finer grids (five) moved the static energies by 0.6% at most. Another 3 Å on the least vacuum and the mesh's least repeat (eleven) moved them by up to 0.3%, or 2% in SbI3. A larger cell for the vibrations moved six crystals' entropies by up to 1.6%, and their lowest optical modes by up to 7%, but in 39 whose first cell had forces of over 0.04 eV/Å it moved the entropy by up to 6%, and in 17 of those a low mode by 10 to 58%. ", "For a random 30 early molecules of over 35 atoms, a longer search of the gas's shapes, from another seed, gained at most 0.6 kJ/mol (0.3% of the static energy). "], "spin": {"net_unpaired_electrons": "0", "about": "No other spin of the crystal's own molecule was calculated. The monomer's spin was chosen separately."}, "sublimation": [{"change": "Zn3(C5H12N3)3(Et)3, crystal → Zn3(C5H12N3)3(Et)3, gas", "static_energy_kJ_per_mol": {"rev-vdW-DF2": 172.8, "r²SCAN-D4": 156.2, "r²SCAN+rVV10": 181.6, "PBE0-D4": 145.4, "range": "36.2 kJ/mol, 22% of their mean size"}, "enthalpy_at_298_K_kJ_per_mol_guessed_as_2RT_less": {"rev-vdW-DF2": 167.9, "r²SCAN-D4": 151.3, "r²SCAN+rVV10": 176.6, "PBE0-D4": 140.5, "range": "36.1 kJ/mol, 23% of their mean size"}}, {"change": "1/3 Zn3(C5H12N3)3(Et)3, crystal → ZnC7H17N3 (the monomer), gas", "static_energy_kJ_per_mol": {"rev-vdW-DF2": 143.8, "r²SCAN-D4": 154.1, "r²SCAN+rVV10": 165.5, "PBE0-D4": 147.8, "range": "21.7 kJ/mol, 14% of their mean size"}, "enthalpy_at_298_K_kJ_per_mol_guessed_as_2RT_less": {"rev-vdW-DF2": 138.8, "r²SCAN-D4": 149.1, "r²SCAN+rVV10": 160.6, "PBE0-D4": 142.8, "range": "21.8 kJ/mol, 15% of their mean size"}}], "parts_of_the_first_static_energy_kJ_per_mol": {"parting_the_rigid_molecules_in_rev-vdW-DF2": 187.5, "their_relaxing_in_the_gas_in_rev-vdW-DF2": -14.6, "the_D4_term_of_r²SCAN-D4": 106.5, "the_D4_term_of_PBE0-D4": 166.5}, "in_rev-vdW-DF2": {"mean_bonds_Å": {"measured": {"Zn–N": 1.99, "Zn–C": 1.984}, "relaxed_crystal": {"Zn–N": 1.993, "Zn–C": 1.985}, "gas": {"Zn–N": 1.996, "Zn–C": 1.978}}, "crystal": {"density_g_per_cm3": 1.42, "short_contacts_between_molecules_Å": {"H···H": 2.14, "C···H": 2.73, "C···C": 3.32, "Zn···C": 3.78}, "space_group": "P-1", "hall_symbol": "-P 1", "cell_Å_and_degrees": [10.115, 11.064, 13.612, 91.465, 101.383, 100.849], "fractional_sites": "Zn 0.2734 0.0726 0.2521; Zn 0.2780 0.2898 0.4011; Zn 0.4074 0.3357 0.2078; N 0.4006 0.1803 0.3687; N 0.3186 0.1689 0.1400; N 0.2668 0.3812 0.2761; N 0.5874 0.0737 0.3910; N 0.6243 0.2765 0.4564; N 0.2860 0.0120 0.0091; N 0.2524 0.2089 0.9693; N 0.0462 0.4323 0.2559; N 0.2200 0.5648 0.2015; C 0.5289 0.1776 0.4032; C 0.2873 0.1325 0.0459; C 0.1832 0.4551 0.2469; C 0.7068 0.0854 0.3445; C 0.4967 0.9542 0.3710; C 0.7437 0.2619 0.5316; C 0.5826 0.3931 0.4690; C 0.1618 0.9424 0.9433; C 0.3612 0.9362 0.0752; C 0.2892 0.1980 0.8717; C 0.2216 0.3272 0.9943; C 0.9776 0.3081 0.2685; C 0.9787 0.5286 0.2856; C 0.1281 0.6029 0.1166; C 0.3640 0.6201 0.2111; C 0.0481 0.9667 0.3513; C 0.2556 0.3043 0.6187; C 0.6342 0.3427 0.1036; C 0.1217 0.9367 0.2678; C 0.1763 0.3024 0.5103; C 0.5997 0.4024 0.1957; H 0.6749 0.0637 0.2619; H 0.7732 0.0213 0.3758; H 0.7668 0.1798 0.3575; H 0.4113 0.9517 0.4100; H 0.5547 0.8828 0.3994; H 0.4540 0.9304 0.2895; H 0.7315 0.2901 0.6075; H 0.8386 0.3205 0.5174; H 0.7562 0.1658 0.5310; H 0.5248 0.4178 0.3976; H 0.6751 0.4656 0.4939; H 0.5188 0.3912 0.5269; H 0.0912 0.8898 0.9873; H 0.1889 0.8759 0.8926; H 0.1061 0.0045 0.8978; H 0.4579 0.9931 0.1172; H 0.3853 0.8626 0.0297; H 0.3019 0.8916 0.1296; H 0.3632 0.2816 0.8607; H 0.1981 0.1881 0.8100; H 0.3373 0.1175 0.8675; H 0.1660 0.3195 0.0564; H 0.3156 0.4006 0.0162; H 0.1568 0.3562 0.9277; H 0.8685 0.2957 0.2310; H 0.9823 0.2893 0.3485; H 0.0258 0.2413 0.2343; H 0.9600 0.5162 0.3626; H 0.8779 0.5248 0.2352; H 0.0434 0.6199 0.2849; H 0.0296 0.5371 0.1005; H 0.1741 0.6047 0.0491; H 0.1086 0.6961 0.1314; H 0.4234 0.5973 0.2824; H 0.3752 0.7212 0.2098; H 0.4083 0.5878 0.1493; H 0.9693 0.8886 0.3650; H 0.1213 0.9945 0.4236; H 0.9959 0.0449 0.3333; H 0.2974 0.2197 0.6327; H 0.1908 0.3115 0.6744; H 0.3433 0.3829 0.6374; H 0.6167 0.2414 0.1065; H 0.7423 0.3740 0.0955; H 0.5682 0.3616 0.0329; H 0.0468 0.9123 0.1957; H 0.1659 0.8535 0.2846; H 0.1295 0.3854 0.5003; H 0.0885 0.2230 0.4960; H 0.6193 0.5039 0.1930; H 0.6689 0.3835 0.2649"}, "gas": {"Zn3(C5H12N3)3(Et)3": {"search": "The learned potential OrbMol-v2 relaxed 80 shaken starts, with any groups turned, and no other isomer tried. DFT relaxed the shape that it has in the crystal's start, and the potential's lowest. The first ended lower, by 4.0 kJ/mol.", "ligand_atoms_at_bonding_distance": "Zn has 1 C and 2 N (×3)", "dipole_D": 3.47, "structure_Å": "Zn 0.562 0.771 -1.512; Zn 1.281 0.928 1.499; Zn -1.128 -0.766 0.449; N -0.059 1.673 0.187; N -0.644 -0.776 -1.502; N 0.654 -0.930 1.331; N -1.416 3.454 -0.646; N -1.449 2.959 1.622; N -1.130 -1.253 -3.783; N -1.134 -2.981 -2.223; N 2.642 -2.196 1.620; N 0.614 -3.061 2.365; C -0.906 2.628 0.378; C -0.946 -1.608 -2.436; C 1.265 -1.991 1.752; C -2.862 3.518 -0.829; C -0.672 3.528 -1.884; C -1.736 4.336 1.997; C -1.305 2.058 2.748; C -0.476 -2.014 -4.839; C -1.336 0.144 -4.104; C -2.256 -3.692 -2.821; C -0.653 -3.554 -0.985; C 3.384 -1.415 0.646; C 3.439 -2.664 2.744; C 0.983 -4.447 2.127; C -0.704 -2.862 2.933; C 3.210 2.095 -1.650; C 2.380 3.526 2.298; C -3.966 -1.392 0.012; C 2.254 1.195 -2.446; C 2.607 2.017 2.469; C -3.041 -0.605 0.952; H -3.209 2.734 -1.535; H -3.157 4.500 -1.235; H -3.372 3.360 0.128; H 0.404 3.585 -1.675; H -0.977 4.436 -2.429; H -0.856 2.662 -2.557; H -1.035 4.672 2.785; H -2.763 4.437 2.392; H -1.620 4.990 1.126; H -1.330 1.015 2.405; H -2.152 2.212 3.437; H -0.369 2.235 3.317; H 0.468 -1.523 -5.151; H -1.129 -2.094 -5.726; H -0.239 -3.023 -4.482; H -1.941 0.614 -3.317; H -1.874 0.214 -5.063; H -0.385 0.707 -4.205; H -3.058 -3.855 -2.074; H -1.939 -4.678 -3.204; H -2.669 -3.104 -3.648; H 0.274 -3.053 -0.679; H -1.391 -3.465 -0.158; H -0.454 -4.628 -1.139; H 4.252 -2.004 0.306; H 3.761 -0.461 1.063; H 2.743 -1.190 -0.217; H 4.004 -1.823 3.193; H 4.167 -3.431 2.426; H 2.789 -3.091 3.516; H 1.876 -4.490 1.494; H 0.160 -4.979 1.613; H 1.188 -4.982 3.072; H -0.812 -1.820 3.256; H -0.826 -3.530 3.802; H -1.518 -3.083 2.214; H 4.132 2.342 -2.208; H 2.737 3.053 -1.373; H 3.524 1.624 -0.703; H 2.403 3.819 1.235; H 3.139 4.136 2.821; H 1.396 3.838 2.689; H -3.804 -1.108 -1.042; H -5.039 -1.238 0.229; H -3.784 -2.480 0.077; H 2.762 0.250 -2.716; H 2.005 1.675 -3.411; H 2.593 1.748 3.541; H 3.618 1.750 2.112; H -3.219 -0.908 2.000; H -3.298 0.470 0.903"}, "ZnC7H17N3 (the monomer)": {"search": "The learned potential OrbMol-v2 relaxed 40 shaken starts, with its groups turned and its ligands swung about the metal. DFT relaxed the shape that it has in the crystal's start, and the potential's lowest. The second ended lower, by 1.2 kJ/mol.", "net_unpaired_electrons": 0, "ligand_atoms_at_bonding_distance": "Zn has 1 C and 1 N", "dipole_D": 2.0, "structure_Å": "Zn -0.896 -0.049 -1.304; N 0.225 0.808 -0.175; N 0.656 -0.643 1.710; N 1.858 1.344 1.408; C 0.851 0.507 0.899; C 1.827 -1.449 2.047; C -0.514 -1.448 1.443; C 1.917 1.637 2.834; C 2.249 2.464 0.570; C -2.799 -2.069 -2.226; C -2.131 -0.741 -2.617; H 2.029 -2.207 1.262; H 1.666 -1.979 3.000; H 2.712 -0.810 2.140; H -0.429 -2.045 0.506; H -1.407 -0.810 1.370; H -0.656 -2.154 2.276; H 1.362 2.569 3.068; H 2.962 1.776 3.156; H 1.470 0.820 3.410; H 2.328 2.136 -0.472; H 1.512 3.291 0.608; H 3.223 2.841 0.919; H -3.496 -2.420 -3.006; H -2.059 -2.870 -2.069; H -3.377 -1.979 -1.293; H -2.899 0.030 -2.800; H -1.586 -0.856 -3.569"}}}, "run_times": ["r²SCAN single point on a molecule, to choose its spin, in VASP (84 atoms): 87 s on 32 vCPUs (Intel Xeon).", "rev-vdW-DF2 relaxation of a crystal and its cell in VASP (168 atoms): 1,404 s on 16 vCPUs (AMD EPYC).", "single points on a crystal, up to r²SCAN+rVV10, in VASP (168 atoms): 1,824 s on 16 vCPUs (AMD EPYC).", "single points on a crystal, up to PBE0, in VASP (168 atoms): 23,405 s on 32 vCPUs (AMD EPYC).", "rev-vdW-DF2 single point on a molecule in its crystal's shape, in VASP (84 atoms): 250 s on 32 vCPUs (AMD EPYC).", "a search of a molecule's shapes, with the learned potential OrbMol-v2, 4 runs (28 to 84 atoms): 43 to 516 s each on 8 vCPUs (AMD EPYC, Intel Xeon).", "rev-vdW-DF2 relaxation of a molecule in VASP, 2 runs (84 atoms): 765 to 1,490 s each on 32 vCPUs (AMD EPYC).", "single points on a molecule, up to r²SCAN+rVV10, in VASP (84 atoms): 1,383 s on 32 vCPUs (AMD EPYC).", "single points on a molecule, up to PBE0, in VASP (84 atoms): 567 s on 32 vCPUs (AMD EPYC).", "r²SCAN single point on a molecule, to choose its spin, in VASP (28 atoms): 55 s on 16 vCPUs (AMD EPYC).", "rev-vdW-DF2 relaxation of a molecule in VASP, 2 runs (28 atoms): 329 to 674 s each on 16 vCPUs (AMD EPYC, Intel Xeon).", "single points on a molecule, up to r²SCAN+rVV10, in VASP (28 atoms): 452 s on 16 vCPUs (AMD EPYC).", "single points on a molecule, up to PBE0, in VASP (28 atoms): 191 s on 16 vCPUs (AMD EPYC)."]}